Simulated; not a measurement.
{"formula": "Cs2TlInI6", "space_group": "R-3", "property": "Bader charges", "method": {"name": "r²SCAN+rVV10, with Bader's analysis of the density", "program": "our DFT code", "known_error": "In our tests on over 100 crystals, our DFT code's and VASP's mean charges of an element differed by 0.01 e in the median, and by about 0.3 e at most, in perchlorates, where our DFT code's match a calculation with all the electrons."}, "notes": ["A Bader charge is not an oxidation state: in a salt it's usually smaller, and in an alloy it also counts how the atoms share the space.", "Our own script averages the atoms' charges, and gives any maximum of the density on a bond between two like atoms of a non-metal or metalloid to those atoms.", "The values leave out spin–orbit coupling.", "The remaining notes are on the crystal's structure and ground state.", "Without spin–orbit coupling, the gap in r²SCAN+rVV10 of a halide of Tl or Pb is typically about 10% too narrow.", "With spin–orbit coupling a gap in r²SCAN+rVV10 is usually too narrow, so it needn't be nearer the real one than the gap without."], "structure": {"cell": {"a": 8.905, "c": 19.981}, "sites": [["Cs", "6c", 0, 0, 0.2469], ["Tl", "3a", 0, 0, 0], ["In", "3b", 0, 0, 0.5], ["I", "18f", 0.032, 0.4498, 0.2503]], "relaxed_in": "r²SCAN+rVV10", "starting_structure": "a calculated one from the Alexandria database"}, "values": {"mean_charges_e": {"Cs": 0.85, "Tl": 0.58, "In": 1.23, "I": -0.59}, "mean_basin_volumes_Å3": {"Cs": 43.9, "Tl": 30.9, "In": 17.6, "I": 53.3}}, "ground_state": {"method": "r²SCAN+rVV10", "program": "our DFT code", "energy_above_hull_meV_per_atom": 28, "magnetic_order": "none"}, "run_times": {"this_property": ["Our DFT code, r²SCAN+rVV10 single point with Bader charges (10 atoms, 98 k-points): 46 s on 4 vCPUs (Intel Xeon)."]}}